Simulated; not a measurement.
{"material": "amorphous Ti₀.₈Hf₀.₂O₂ on InP", "family": "amorphous insulators on silicon, germanium and other cubic channels", "design": {"channel": "InP", "host": "Ti", "guest": "Hf", "share": 0.2, "nitrogen": 0}, "what": "one periodic stack of amorphous Ti₀.₈Hf₀.₂O₂ and InP(001), with two interfaces", "formula": "Hf10In48Ti40O112P40", "method": "A stack is periodic, with two abrupt interfaces on InP(001), and has no native oxide, interlayer, hydrogen or fixed charge. Both of the channel's faces end in In. The insulator has just enough extra anions to take the electrons of the faces' cut bonds. The insulator was melted and quenched between the faces by the learned potential PET-MAD, with every mass set to 25 u, under restraints that keep the channel whole, its back bonds free of anions, the anions apart and the film unpolarised. Then r²SCAN relaxed it for up to about eight steps at one k-point, with the channel's inner planes held, and lined up the two sides by the potentials at their atoms. The insulator's edges are medians over 6 cells of the glass alone, which PET-MAD quenched and r²SCAN relaxed. They are from PBE0 with 1/ε∞ of exact exchange, in one snapshot of PET-MAD's zero-point and 300 K vibrations. The channel's edges are HSE06's at r²SCAN's lattice, with the valence edge raised as spin–orbit coupling raises r²SCAN's. The code is our DFT code, but for the channel's lattice and spin–orbit shift and the glass's ε∞, which are VASP's.", "check_against_measurements": {"summary": "This method failed its check, against internal photoemission from one group on 12 channels and photoemission from seven groups on silicon. Between channels, a change in the insulator's conduction edge over the channel's valence edge was 0.68 eV off (root mean square), where 0.5 was allowed and predicting no change gives 0.70. A change of insulator was 0.69 eV off for electrons, against 0.64, and 0.87 for holes, against 0.92. Without silica, both were about twice as far off as predicting no change. Against internal photoemission, the conduction edges of insulators other than silica lay 0.5 eV too low on silicon, on average, and 0.5 eV too high on germanium. Barriers for holes were 0.7 eV too high on average, and Al₂O₃'s and HfO₂'s on silicon 0.9 to 2.3 eV too high. Nine of the alloy channels weren't compared, SiGe among them. The channel's gap, which the barrier for electrons subtracts, is unchecked, as are the density, the permittivity and the bonds.", "properties": {}}, "caveats": ["The potential feels no long-range field, and it sets where the ions near the interface end up, and so the interface's dipole. Melting eight pairs again in r²SCAN moved their mean barriers by up to 0.7 eV, and the standard errors leave that out.", "A stack has a gap if r²SCAN gives it over 0.3 eV at its one k-point. The others are averaged in, and the mean is unsound if they are the majority.", "By our own rule, a cell is partly crystallised if its cations' strongest Bragg peak is over half a perfect crystal's. Glassy ones have 0.15 to 0.4 of it, and some lie between.", "The hybrid's gaps of these glasses can miss those of real films by about 2 eV either way. Silica's is 9.9 eV against a measured 8.9 (Afanas'ev and Stesmans, 2000)."], "this_stack": {"electron_barrier_ev": 1.183, "hole_barrier_ev": 2.293, "r2scan_gap_at_one_k_point_ev": 1.725}, "mean_of_all_stacks": {"electron_barrier_ev": 1.375, "hole_barrier_ev": 2.102, "percent_with_a_gap": 100.0}, "partly_crystallised": false, "strongest_bragg_peak_of_the_cations": 0.198, "mean_atom_of_the_channel_faces": {"bonds_to_insulator_anions": 2.375, "bonds_to_insulator_cations": 0.125, "bonds_along_the_face": 0.0, "share_with_under_four_bonds": 0.0}, "largest_force_left_ev_angstrom": 0.529, "quench_ps": 14.4, "structure_from_learned_potential": {"lattice_angstrom": [[11.81, 0.0, 0.0], [0.0, 11.81, 0.0], [0.0, 0.0, 32.13]], "sites_fractional": [["In", 0.9613, 0.9578, 0.4656], ["In", 0.2691, 0.2709, 0.4584], ["In", 0.0233, 0.5332, 0.4524], ["In", 0.2565, 0.7638, 0.4434], ["In", 0.4938, 0.9907, 0.4591], ["In", 0.7263, 0.2365, 0.4609], ["In", 0.5094, 0.5075, 0.4583], ["In", 0.7443, 0.7409, 0.4593], ["P", 0.1234, 0.374, 0.4147], ["P", 0.3708, 0.1237, 0.4149], ["P", 0.1117, 0.8889, 0.4114], ["P", 0.3852, 0.6244, 0.4093], ["P", 0.6277, 0.3752, 0.4132], ["P", 0.8739, 0.1212, 0.4207], ["P", 0.6244, 0.8736, 0.414], ["P", 0.8734, 0.6258, 0.4104], ["In", 0.9959, 0.2462, 0.37], ["In", 0.2482, 0.0039, 0.3673], ["In", 0.9997, 0.7517, 0.3664], ["In", 0.251, 0.4989, 0.3675], ["In", 0.4988, 0.2487, 0.3686], ["In", 0.7503, 0.0018, 0.3693], ["In", 0.5048, 0.7538, 0.3659], ["In", 0.7511, 0.4978, 0.367], ["P", 0.125, 0.125, 0.3216], ["P", 0.375, 0.375, 0.3216], ["P", 0.125, 0.625, 0.3216], ["P", 0.375, 0.875, 0.3216], ["P", 0.625, 0.125, 0.3216], ["P", 0.875, 0.375, 0.3216], ["P", 0.625, 0.625, 0.3216], ["P", 0.875, 0.875, 0.3216], ["In", 0.0, 0.0, 0.2757], ["In", 0.25, 0.25, 0.2757], ["In", 0.0, 0.5, 0.2757], ["In", 0.25, 0.75, 0.2757], ["In", 0.5, 0.0, 0.2757], ["In", 0.75, 0.25, 0.2757], ["In", 0.5, 0.5, 0.2757], ["In", 0.75, 0.75, 0.2757], ["P", 0.125, 0.375, 0.2297], ["P", 0.375, 0.125, 0.2297], ["P", 0.125, 0.875, 0.2297], ["P", 0.375, 0.625, 0.2297], ["P", 0.625, 0.375, 0.2297], ["P", 0.875, 0.125, 0.2297], ["P", 0.625, 0.875, 0.2297], ["P", 0.875, 0.625, 0.2297], ["In", 0.0, 0.25, 0.1838], ["In", 0.25, 0.0, 0.1838], ["In", 0.0, 0.75, 0.1838], ["In", 0.25, 0.5, 0.1838], ["In", 0.5, 0.25, 0.1838], ["In", 0.75, 0.0, 0.1838], ["In", 0.5, 0.75, 0.1838], ["In", 0.75, 0.5, 0.1838], ["P", 0.125, 0.125, 0.1378], ["P", 0.375, 0.375, 0.1378], ["P", 0.125, 0.625, 0.1378], ["P", 0.375, 0.875, 0.1378], ["P", 0.625, 0.125, 0.1378], ["P", 0.875, 0.375, 0.1378], ["P", 0.625, 0.625, 0.1378], ["P", 0.875, 0.875, 0.1378], ["In", 0.0054, 0.9914, 0.0917], ["In", 0.244, 0.2541, 0.0905], ["In", 0.9976, 0.4987, 0.0891], ["In", 0.2461, 0.7536, 0.091], ["In", 0.5006, 0.0012, 0.0926], ["In", 0.7504, 0.2541, 0.0921], ["In", 0.4948, 0.5044, 0.0932], ["In", 0.7487, 0.7569, 0.0902], ["P", 0.1258, 0.3798, 0.0405], ["P", 0.3725, 0.1234, 0.0486], ["P", 0.1218, 0.8682, 0.0397], ["P", 0.3792, 0.6355, 0.0465], ["P", 0.6196, 0.3837, 0.0478], ["P", 0.8935, 0.1328, 0.0519], ["P", 0.633, 0.8938, 0.0442], ["P", 0.8651, 0.6242, 0.0422], ["In", 0.0217, 0.2329, 0.9926], ["In", 0.2675, 0.9882, 0.9989], ["In", 0.007, 0.7229, 0.995], ["In", 0.2528, 0.5203, 0.9988], ["In", 0.4781, 0.2696, 0.005], ["In", 0.739, 0.0617, 0.0054], ["In", 0.5074, 0.7616, 0.0019], ["In", 0.7074, 0.532, 0.9979], ["O", 0.0176, 0.9822, 0.8274], ["O", 0.0492, 0.3825, 0.7286], ["O", 0.3837, 0.3899, 0.4763], ["Ti", 0.7393, 0.33, 0.581], ["O", 0.6403, 0.2074, 0.6011], ["O", 0.6308, 0.2397, 0.8943], ["O", 0.0085, 0.0093, 0.5235], ["Ti", 0.9264, 0.5338, 0.5645], ["O", 0.6835, 0.621, 0.6629], ["Ti", 0.3912, 0.4492, 0.9188], ["O", 0.7172, 0.0927, 0.6651], ["O", 0.2476, 0.2729, 0.5246], ["O", 0.3532, 0.0278, 0.7202], ["O", 0.222, 0.4484, 0.6663], ["Ti", 0.7792, 0.2243, 0.8496], ["Ti", 0.5849, 0.6652, 0.9036], ["O", 0.5799, 0.6856, 0.8451], ["O", 0.198, 0.5141, 0.8521], ["Ti", 0.7759, 0.348, 0.6882], ["O", 0.4866, 0.9835, 0.5283], ["O", 0.7721, 0.611, 0.7916], ["Ti", 0.2481, 0.3728, 0.8453], ["O", 0.7621, 0.6022, 0.8891], ["Ti", 0.1365, 0.5018, 0.7239], ["Ti", 0.3325, 0.9001, 0.5336], ["O", 0.7005, 0.7956, 0.9089], ["O", 0.8579, 0.8954, 0.8751], ["O", 0.6529, 0.4795, 0.8331], ["Ti", 0.5394, 0.3927, 0.8137], ["O", 0.7369, 0.064, 0.8582], ["O", 0.5157, 0.796, 0.6684], ["O", 0.723, 0.4201, 0.9501], ["O", 0.3949, 0.4157, 0.9751], ["O", 0.828, 0.3211, 0.6357], ["Ti", 0.5866, 0.1722, 0.7713], ["O", 0.8736, 0.1565, 0.5859], ["O", 0.2611, 0.2253, 0.8126], ["O", 0.278, 0.2032, 0.6137], ["Ti", 0.0539, 0.2399, 0.7096], ["Ti", 0.9262, 0.851, 0.6944], ["O", 0.3392, 0.9313, 0.8566], ["O", 0.1361, 1.0, 0.6043], ["Ti", 0.8798, 0.5965, 0.6698], ["Ti", 0.4082, 0.9056, 0.9139], ["O", 0.4042, 0.2052, 0.9489], ["O", 0.3984, 0.8736, 0.9738], ["O", 0.6302, 0.3805, 0.6642], ["O", 0.2627, 0.034, 0.5357], ["Ti", 0.0022, 0.7043, 0.7889], ["Ti", 0.5758, 0.5246, 0.6419], ["O", 0.6726, 0.021, 0.5571], ["O", 0.2287, 0.788, 0.5369], ["O", 0.008, 0.4924, 0.9013], ["Ti", 0.1682, 0.9241, 0.6522], ["O", 0.6116, 0.6544, 0.9678], ["Ti", 0.223, 0.1626, 0.5635], ["O", 0.2925, 0.5608, 0.9257], ["O", 0.163, 0.1296, 0.9781], ["O", 0.6193, 0.177, 0.9717], ["Ti", 0.2205, 0.0865, 0.7355], ["O", 0.0705, 0.585, 0.7646], ["O", 0.6204, 0.7748, 0.5368], ["Ti", 0.4501, 0.9519, 0.6866], ["Ti", 0.3108, 0.3258, 0.6457], ["O", 0.0711, 0.4202, 0.6054], ["O", 0.4653, 0.5372, 0.6804], ["O", 0.4604, 0.2319, 0.5464], ["Ti", 0.8077, 0.5315, 0.8405], ["O", 0.3947, 0.3954, 0.6074], ["Ti", 0.7375, 0.2753, 0.9435], ["Hf", 0.5708, 0.2053, 0.6599], ["Hf", 0.7657, 0.04, 0.6084], ["O", 0.5947, 0.761, 0.7648], ["O", 0.4762, 0.0905, 0.7972], ["O", 0.017, 0.5316, 0.5168], ["O", 0.5087, 0.4983, 0.5263], ["O", 0.5961, 0.1287, 0.4799], ["O", 0.2117, 0.2245, 0.7062], ["O", 0.0686, 0.2666, 0.9275], ["O", 0.0502, 0.5824, 0.6762], ["O", 0.9005, 0.1595, 0.8225], ["O", 0.7185, 0.0706, 0.7666], ["Ti", 0.3987, 0.7383, 0.6273], ["O", 0.5205, 0.5144, 0.7719], ["Ti", 0.9872, 0.3488, 0.8882], ["O", 0.2658, 0.5173, 0.5476], ["O", 0.849, 0.7496, 0.6586], ["O", 0.2204, 0.0233, 0.7941], ["O", 0.6512, 0.2257, 0.717], ["O", 0.8596, 0.3865, 0.8414], ["O", 0.7377, 0.8589, 0.7063], ["Ti", 0.6185, 0.6311, 0.796], ["O", 0.8496, 0.2552, 0.8994], ["O", 0.1539, 0.6439, 0.4712], ["O", 0.1186, 0.7892, 0.8019], ["Hf", 0.1684, 0.8983, 0.8462], ["O", 0.5196, 0.5236, 0.9072], ["O", 0.8663, 0.8305, 0.486], ["O", 0.3181, 0.8675, 0.6567], ["O", 0.8816, 0.3786, 0.5623], ["O", 0.4235, 0.8382, 0.5823], ["O", 0.4878, 0.0599, 0.6499], ["O", 0.4866, 0.3039, 0.7658], ["O", 0.1417, 0.0105, 0.6971], ["O", 0.5475, 0.991, 0.9115], ["O", 0.6995, 0.2704, 0.527], ["O", 0.0284, 0.2274, 0.6534], ["O", 0.6576, 0.4591, 0.588], ["Ti", 0.7167, 0.9496, 0.9027], ["O", 0.4134, 0.4011, 0.8451], ["O", 0.9437, 0.7681, 0.7402], ["Ti", 0.9994, 0.0419, 0.576], ["Ti", 0.3465, 0.0883, 0.8279], ["Ti", 0.5191, 0.1512, 0.9155], ["Hf", 0.1601, 0.6331, 0.5344], ["Ti", 0.5828, 0.1538, 0.5376], ["O", 0.8757, 0.5402, 0.6219], ["O", 0.9305, 0.6681, 0.8429], ["Ti", 0.8589, 0.9887, 0.8278], ["O", 0.6701, 0.8766, 0.6162], ["O", 0.9024, 0.949, 0.6055], ["O", 0.5575, 0.9716, 0.7276], ["O", 0.0596, 0.6303, 0.5861], ["O", 0.1547, 0.7723, 0.8865], ["Ti", 0.1399, 0.5505, 0.6299], ["O", 0.1701, 0.0834, 0.8711], ["O", 0.4018, 0.1481, 0.8762], ["Ti", 0.9821, 0.2908, 0.6057], ["O", 0.8268, 0.4805, 0.7049], ["O", 0.8029, 0.6019, 0.5462], ["O", 0.0852, 0.3087, 0.8452], ["Hf", 0.381, 0.3937, 0.5418], ["O", 0.9025, 0.0042, 0.7068], ["O", 0.847, 0.2346, 0.9785], ["O", 0.3638, 0.8707, 0.4773], ["O", 0.2915, 0.0041, 0.9327], ["O", 0.0576, 0.8272, 0.665], ["Hf", 0.0873, 0.1479, 0.8187], ["O", 0.1262, 0.617, 0.9683], ["O", 0.8718, 0.2388, 0.716], ["Hf", 0.2328, 0.1679, 0.9222], ["O", 0.2767, 0.4701, 0.7466], ["Hf", 0.6314, 0.6026, 0.5463], ["O", 0.5216, 0.6362, 0.6028], ["Ti", 0.5759, 0.8913, 0.5649], ["Ti", 0.6754, 0.7811, 0.6618], ["Ti", 0.6682, 0.8908, 0.7561], ["O", 0.7917, 0.8865, 0.7946], ["Hf", 0.138, 0.6097, 0.9028], ["O", 0.6447, 0.6107, 0.4818], ["Hf", 0.427, 0.4315, 0.7273], ["O", 0.4646, 0.7614, 0.9097], ["O", 0.9423, 0.7285, 0.9342], ["Ti", 0.8522, 0.7362, 0.8914], ["O", 0.7759, 0.0001, 0.9475], ["O", 0.4273, 0.2942, 0.6829], ["Ti", 0.7921, 0.1056, 0.7166], ["O", 0.6524, 0.2613, 0.8117], ["O", 0.2726, 0.6532, 0.6249], ["O", 0.0656, 0.1476, 0.7566], ["O", 0.2724, 0.3343, 0.8996], ["O", 0.072, 0.196, 0.5703]]}, "structure_after_r2scan": {"lattice_angstrom": [[11.81, 0.0, 0.0], [0.0, 11.81, 0.0], [0.0, 0.0, 32.13]], "sites_fractional": [["In", 0.967, 0.9605, 0.4663], ["In", 0.2759, 0.2758, 0.4521], ["In", 0.0308, 0.5329, 0.4545], ["In", 0.2583, 0.7643, 0.446], ["In", 0.4976, 0.9891, 0.4593], ["In", 0.7288, 0.2344, 0.461], ["In", 0.5154, 0.5087, 0.4575], ["In", 0.7492, 0.7455, 0.4607], ["P", 0.1244, 0.3775, 0.4126], ["P", 0.3769, 0.1216, 0.4138], ["P", 0.1144, 0.8874, 0.4124], ["P", 0.3863, 0.6263, 0.4105], ["P", 0.6317, 0.3742, 0.4132], ["P", 0.8778, 0.1221, 0.4207], ["P", 0.6269, 0.8724, 0.4139], ["P", 0.8782, 0.6264, 0.4128], ["In", 0.9964, 0.2465, 0.369], ["In", 0.2491, 0.0033, 0.3671], ["In", 0.0007, 0.7518, 0.3669], ["In", 0.2534, 0.5027, 0.3669], ["In", 0.5019, 0.2498, 0.3679], ["In", 0.7519, 0.0028, 0.3696], ["In", 0.5052, 0.7542, 0.3659], ["In", 0.7545, 0.5005, 0.3675], ["P", 0.125, 0.125, 0.3216], ["P", 0.375, 0.375, 0.3216], ["P", 0.125, 0.625, 0.3216], ["P", 0.375, 0.875, 0.3216], ["P", 0.625, 0.125, 0.3216], ["P", 0.875, 0.375, 0.3216], ["P", 0.625, 0.625, 0.3216], ["P", 0.875, 0.875, 0.3216], ["In", 0.0, 0.0, 0.2757], ["In", 0.25, 0.25, 0.2757], ["In", 0.0, 0.5, 0.2757], ["In", 0.25, 0.75, 0.2757], ["In", 0.5, 0.0, 0.2757], ["In", 0.75, 0.25, 0.2757], ["In", 0.5, 0.5, 0.2757], ["In", 0.75, 0.75, 0.2757], ["P", 0.125, 0.375, 0.2297], ["P", 0.375, 0.125, 0.2297], ["P", 0.125, 0.875, 0.2297], ["P", 0.375, 0.625, 0.2297], ["P", 0.625, 0.375, 0.2297], ["P", 0.875, 0.125, 0.2297], ["P", 0.625, 0.875, 0.2297], ["P", 0.875, 0.625, 0.2297], ["In", 0.0, 0.25, 0.1838], ["In", 0.25, 0.0, 0.1838], ["In", 0.0, 0.75, 0.1838], ["In", 0.25, 0.5, 0.1838], ["In", 0.5, 0.25, 0.1838], ["In", 0.75, 0.0, 0.1838], ["In", 0.5, 0.75, 0.1838], ["In", 0.75, 0.5, 0.1838], ["P", 0.125, 0.125, 0.1378], ["P", 0.375, 0.375, 0.1378], ["P", 0.125, 0.625, 0.1378], ["P", 0.375, 0.875, 0.1378], ["P", 0.625, 0.125, 0.1378], ["P", 0.875, 0.375, 0.1378], ["P", 0.625, 0.625, 0.1378], ["P", 0.875, 0.875, 0.1378], ["In", 0.0021, 0.9943, 0.0913], ["In", 0.2458, 0.2531, 0.0911], ["In", 0.9963, 0.4989, 0.0894], ["In", 0.2434, 0.7564, 0.0915], ["In", 0.5002, 0.9998, 0.0933], ["In", 0.7564, 0.2487, 0.0919], ["In", 0.4956, 0.5034, 0.0936], ["In", 0.7488, 0.753, 0.0906], ["P", 0.1218, 0.3745, 0.0426], ["P", 0.3764, 0.1245, 0.0488], ["P", 0.1181, 0.8702, 0.0402], ["P", 0.3747, 0.6339, 0.0491], ["P", 0.6265, 0.3814, 0.0511], ["P", 0.8859, 0.125, 0.047], ["P", 0.6208, 0.8789, 0.0445], ["P", 0.8622, 0.6208, 0.0418], ["In", 0.0183, 0.2328, 0.9936], ["In", 0.2671, 0.9904, 0.0016], ["In", 0.9992, 0.7275, 0.9957], ["In", 0.2437, 0.5193, 0.0041], ["In", 0.4906, 0.2684, 0.0082], ["In", 0.7256, 0.0358, 0.0073], ["In", 0.496, 0.7481, 0.9995], ["In", 0.7103, 0.5175, 0.9977], ["O", 0.014, 0.9616, 0.8297], ["O", 0.0579, 0.3598, 0.7312], ["O", 0.3911, 0.3891, 0.4757], ["Ti", 0.742, 0.3214, 0.5814], ["O", 0.6332, 0.2071, 0.6], ["O", 0.6327, 0.2207, 0.8941], ["O", 0.0313, 0.0045, 0.5235], ["Ti", 0.9357, 0.5176, 0.5643], ["O", 0.6881, 0.6041, 0.6651], ["Ti", 0.3866, 0.421, 0.9316], ["O", 0.7144, 0.0812, 0.6616], ["O", 0.2463, 0.2684, 0.5166], ["O", 0.3317, 0.9762, 0.722], ["O", 0.2277, 0.4518, 0.6638], ["Ti", 0.77, 0.2088, 0.8525], ["Ti", 0.5771, 0.6454, 0.9077], ["O", 0.5646, 0.6627, 0.8491], ["O", 0.1935, 0.5041, 0.8566], ["Ti", 0.7782, 0.3299, 0.6882], ["O", 0.4976, 0.9782, 0.5295], ["O", 0.7474, 0.5973, 0.7932], ["Ti", 0.2422, 0.3658, 0.8466], ["O", 0.7545, 0.5853, 0.8904], ["Ti", 0.1317, 0.4884, 0.7253], ["Ti", 0.3407, 0.8969, 0.5359], ["O", 0.6972, 0.7808, 0.9093], ["O", 0.8547, 0.8801, 0.8764], ["O", 0.6404, 0.4549, 0.8367], ["Ti", 0.5348, 0.3707, 0.8112], ["O", 0.7323, 0.0464, 0.8596], ["O", 0.5146, 0.7862, 0.6715], ["O", 0.6802, 0.4074, 0.9491], ["O", 0.3976, 0.4202, 0.9884], ["O", 0.8322, 0.3066, 0.6356], ["Ti", 0.5826, 0.1478, 0.7687], ["O", 0.8892, 0.1359, 0.5899], ["O", 0.2513, 0.2037, 0.8167], ["O", 0.2949, 0.2731, 0.5995], ["Ti", 0.0558, 0.2171, 0.7129], ["Ti", 0.9562, 0.8358, 0.6947], ["O", 0.3329, 0.92, 0.8642], ["O", 0.1413, 0.988, 0.6113], ["Ti", 0.8634, 0.5839, 0.6705], ["Ti", 0.409, 0.9008, 0.9178], ["O", 0.4269, 0.2469, 0.9456], ["O", 0.3768, 0.8591, 0.9749], ["O", 0.635, 0.3673, 0.6647], ["O", 0.2757, 0.0326, 0.5447], ["Ti", 0.0089, 0.6913, 0.7922], ["Ti", 0.5718, 0.5058, 0.6372], ["O", 0.6822, 0.0151, 0.5606], ["O", 0.2426, 0.7795, 0.5391], ["O", 0.9997, 0.48, 0.9041], ["Ti", 0.176, 0.9045, 0.6552], ["O", 0.6097, 0.6403, 0.9691], ["Ti", 0.2356, 0.1759, 0.5596], ["O", 0.2708, 0.5255, 0.935], ["O", 0.1609, 0.1265, 0.9786], ["O", 0.6272, 0.165, 0.9746], ["Ti", 0.2027, 0.0442, 0.74], ["O", 0.068, 0.5668, 0.7671], ["O", 0.6374, 0.7697, 0.5363], ["Ti", 0.4503, 0.9385, 0.6897], ["Ti", 0.3449, 0.3699, 0.6385], ["O", 0.0607, 0.4174, 0.6081], ["O", 0.4579, 0.5121, 0.6768], ["O", 0.4597, 0.2199, 0.5438], ["Ti", 0.7881, 0.5142, 0.8411], ["O", 0.4556, 0.4201, 0.6037], ["Ti", 0.7371, 0.2715, 0.9475], ["Hf", 0.571, 0.1921, 0.6584], ["Hf", 0.7826, 0.013, 0.6099], ["O", 0.5708, 0.7626, 0.7726], ["O", 0.4697, 0.0768, 0.799], ["O", 0.0333, 0.5162, 0.5189], ["O", 0.518, 0.494, 0.5258], ["O", 0.6053, 0.121, 0.4811], ["O", 0.2083, 0.1798, 0.7134], ["O", 0.0618, 0.2556, 0.9277], ["O", 0.0424, 0.5662, 0.6798], ["O", 0.8971, 0.1425, 0.8274], ["O", 0.7245, 0.0568, 0.7669], ["Ti", 0.4022, 0.73, 0.6261], ["O", 0.5171, 0.4976, 0.7708], ["Ti", 0.979, 0.3378, 0.8887], ["O", 0.2738, 0.5005, 0.5511], ["O", 0.8536, 0.7424, 0.6669], ["O", 0.2163, 0.0011, 0.7992], ["O", 0.6535, 0.2077, 0.7158], ["O", 0.8502, 0.3718, 0.8435], ["O", 0.7098, 0.8351, 0.7107], ["Ti", 0.5975, 0.6242, 0.7979], ["O", 0.8439, 0.2412, 0.9021], ["O", 0.1601, 0.6426, 0.4751], ["O", 0.1289, 0.7679, 0.8067], ["Hf", 0.1644, 0.8821, 0.8512], ["O", 0.4944, 0.5112, 0.9107], ["O", 0.859, 0.8475, 0.4891], ["O", 0.3258, 0.854, 0.6539], ["O", 0.8879, 0.3626, 0.5629], ["O", 0.4356, 0.83, 0.5813], ["O", 0.4766, 0.0522, 0.6539], ["O", 0.4869, 0.2824, 0.7612], ["O", 0.1135, 0.9695, 0.7027], ["O", 0.5496, 0.9817, 0.9153], ["O", 0.7039, 0.2618, 0.5279], ["O", 0.0366, 0.2194, 0.6562], ["O", 0.6714, 0.4561, 0.5878], ["Ti", 0.7152, 0.9352, 0.9051], ["O", 0.402, 0.3804, 0.836], ["O", 0.9608, 0.7675, 0.7442], ["Ti", 0.0155, 0.0275, 0.5767], ["Ti", 0.343, 0.0775, 0.8303], ["Ti", 0.517, 0.1462, 0.9165], ["Hf", 0.1737, 0.6232, 0.5376], ["Ti", 0.5877, 0.1435, 0.5384], ["O", 0.8769, 0.5408, 0.6211], ["O", 0.9209, 0.6562, 0.8413], ["Ti", 0.8543, 0.9729, 0.8294], ["O", 0.6758, 0.8628, 0.6176], ["O", 0.9179, 0.924, 0.6006], ["O", 0.5531, 0.9843, 0.7314], ["O", 0.0642, 0.6249, 0.5862], ["O", 0.1512, 0.7584, 0.8919], ["Ti", 0.1274, 0.5455, 0.632], ["O", 0.1583, 0.0644, 0.8768], ["O", 0.4011, 0.1416, 0.8772], ["Ti", 0.986, 0.2757, 0.6078], ["O", 0.8319, 0.4595, 0.7059], ["O", 0.815, 0.585, 0.5422], ["O", 0.0794, 0.2964, 0.8461], ["Hf", 0.3921, 0.384, 0.5396], ["O", 0.8855, 0.977, 0.6981], ["O", 0.8529, 0.2907, 0.9812], ["O", 0.3645, 0.8754, 0.479], ["O", 0.3255, 0.0305, 0.9392], ["O", 0.0754, 0.7926, 0.6604], ["Hf", 0.0799, 0.1302, 0.8223], ["O", 0.1175, 0.617, 0.9732], ["O", 0.8739, 0.215, 0.7148], ["Hf", 0.2231, 0.1631, 0.9218], ["O", 0.2746, 0.4564, 0.7458], ["Hf", 0.6442, 0.5968, 0.5447], ["O", 0.5408, 0.6376, 0.6044], ["Ti", 0.5867, 0.8823, 0.5653], ["Ti", 0.671, 0.7619, 0.6632], ["Ti", 0.6581, 0.8822, 0.7597], ["O", 0.7831, 0.8718, 0.796], ["Hf", 0.1293, 0.5959, 0.9091], ["O", 0.6507, 0.6102, 0.4811], ["Hf", 0.4244, 0.4148, 0.7273], ["O", 0.4703, 0.755, 0.9166], ["O", 0.9393, 0.7123, 0.9333], ["Ti", 0.8457, 0.7207, 0.8911], ["O", 0.7805, 0.9842, 0.9495], ["O", 0.4224, 0.2874, 0.6776], ["Ti", 0.7874, 0.0868, 0.7144], ["O", 0.6465, 0.2377, 0.8107], ["O", 0.2792, 0.6459, 0.6218], ["O", 0.0537, 0.12, 0.7606], ["O", 0.2691, 0.3235, 0.9001], ["O", 0.0867, 0.1874, 0.5739]]}, "definitions": "The barrier for holes is the channel's valence edge less the insulator's, and that for electrons is the insulator's conduction edge less the channel's. By our own rule, the glass's valence edge passes over one filled level for every 20 anions, which in oxides usually puts it 0.2 to 0.7 eV under the highest, and with nitrogen can put it further. Its conduction edge passes over up to as many empty levels that are spread over fewer than ten atoms.", "run_times": ["r²SCAN and HSE06 on the channel's crystal in our DFT code (8 atoms): 28 s on 16 vCPUs (AMD EPYC).", "melt, quench and vibrations of the glass with PET-MAD, 6 runs (105 atoms): 1,801 to 2,863 s each on 4 vCPUs (AMD EPYC).", "r²SCAN relaxation of the glass in our DFT code, 6 runs (105 atoms): 238 to 705 s each on 16 vCPUs (AMD EPYC, Intel Xeon).", "levels of the glass in our DFT code, once with HSE06 and twice with dielectric-dependent PBE0, 6 runs (105 atoms): 349 to 1,155 s each on 16 vCPUs (AMD EPYC, Intel Xeon).", "melt and quench of the insulator on the channel with PET-MAD, 10 runs (250 atoms): 639 to 1,597 s each on 16 vCPUs (AMD EPYC, Intel Xeon).", "r²SCAN relaxation of the stack in our DFT code, 10 runs (250 atoms): 276 to 652 s each on 16 vCPUs (AMD EPYC, Intel Xeon)."]}